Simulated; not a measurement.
{"formula": "CaAuBi", "space_group": "F-43m", "property": "plasma frequency and Fermi velocity", "method": {"name": "r²SCAN+rVV10", "program": "The DFT code and BoltzTraP2 26.3.1", "known_error": "In our tests on 28 metals, its plasma frequencies missed the measured ones by 13% in the median and were mostly too high, most of all in the magnets Fe and FeSn, at 1.7 and 2.6 times the measured."}, "notes": ["BoltzTraP2 interpolated the bands from 560 irreducible k-points. The sums over the Fermi surface are at 300 K, without spin–orbit coupling. The plasma frequency is Drude's, unscreened. All electrons are taken to have one mean free path λ, which isn't calculated. Correlations that make electrons heavier are left out."], "caution": "The crystal's structure or ground state is in some doubt; see the notes after the results.", "values": {"plasma_frequency_eV": 1.74, "rms_fermi_velocity_1e5_m_per_s": 5.76, "resistivity_times_mean_free_path_1e-16_ohm_m2": 95.9}, "structure": {"cell": {"a": 6.866}, "sites": [["Ca", "4a", 0, 0, 0], ["Au", "4c", 0.25, 0.25, 0.25], ["Bi", "4b", 0.5, 0.5, 0.5]], "relaxed_in": "r²SCAN+rVV10", "starting_structure": "a measured one from the Crystallography Open Database"}, "ground_state": {"method": "r²SCAN+rVV10", "program": "dft", "energy_above_hull_meV_per_atom": 0, "magnetic_order": "none"}, "notes_on_the_results": {"notes": ["The remaining notes are on the crystal's structure and ground state.", "Learned potentials relaxed some other structures of this formula and put them higher, and DFT didn't calculate them, so one may still be lower."]}, "run_times": {"this_property": ["r²SCAN+rVV10 single point with band energies, 7 runs (3 atoms, 8×8×8 k-mesh): from 4 s (bands at 104 k-points) to 25 s (bands at 320 k-points) on 4 vCPUs, summing to 1.8 min.", "BoltzTraP2, band interpolation and Boltzmann transport, 4 runs (3 atoms, 3 bands): from 5 s (45 irreducible k-points) to 9 s (560 irreducible k-points) on 4 vCPUs (AMD EPYC), summing to 24 s.", "Together these used 8.7 vCPU-minutes."]}}